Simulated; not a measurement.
{"formula": "CrIrTe4", "space_group": "C2/m", "property": "orbital make-up of the electronic states", "method": {"name": "r²SCAN+rVV10, with Löwdin's projections of the states", "program": "our DFT code", "known_error": "In our tests on 61 crystals, our DFT code and VASP agreed within 0.05 eV on a centre and 1 point on a share nine times in ten, but another choice of orbitals often changes a share by 10 to 60% of itself, and typically moves a centre by 0.1 eV, or by 0.3 for an early metal's d and 0.7 for a metal's p."}, "notes": ["Our DFT code projects the states on free atoms' orbitals, made orthogonal by Löwdin's method, and our own script averages over energy, so counts and shares are approximate.", "A shell's centre is the mean energy of the middle 80% of its filled states, over all its element's atoms, and its marks are the means around their 10% and 90% points. Its count includes its share of the bonds, so a formally empty shell has one too.", "Energies are from the Fermi level, and states are counted down to −12 eV, or −17 for Cr 3d, Te 5s and Te 5p. A shell may have gaps between its marks, so its centre is a mean and needn't be a level. Weight in a distant band can pull a mark far out, and the centre too.", "Densities of states are of both spins, and are converged to about 5%, except beside narrow peaks and in dips. Those at the Fermi level are averaged over about 0.1 eV, so beside a steep edge they take in its tail.", "The rest of the states lies in shells that aren't named, such as most elements' outer s, or in no orbital, as between the atoms. Most metals' empty p shells aren't projected on, so their neighbours' counts and shares take in part of that weight.", "These states are calculated without spin–orbit coupling, which would split Ir 5d and Te 5p.", "The remaining notes are on the crystal's structure and ground state.", "r²SCAN+rVV10 can give a metal moments that are too large, or that the real one lacks, and can choose the wrong order."], "structure": {"cell": {"a": 13.281, "b": 3.938, "c": 6.677, "beta": 120.06}, "sites": [["Cr", "2a", 0, 0, 0], ["Ir", "2d", 0, 0.5, 0.5], ["Te", "4i", 0.126, 0, 0.4677], ["Te", "4i", 0.3713, 0, 0.0385]], "relaxed_in": "r²SCAN+rVV10", "starting_structure": "a calculated one from the Alexandria database"}, "values": {"filled_shells": {"Cr 3d": {"electrons_per_atom": 4.9, "centre_eV": -1.96, "lower_mark_eV": -4.3, "upper_mark_eV": -0.8}, "Ir 5d": {"electrons_per_atom": 8.1, "centre_eV": -2.8, "lower_mark_eV": -5.1, "upper_mark_eV": -0.8}, "Te 5s": {"electrons_per_atom": 1.8, "centre_eV": -11.37, "lower_mark_eV": -12.5, "upper_mark_eV": -7.5}, "Te 5p": {"electrons_per_atom": 4.2, "centre_eV": -3.05, "lower_mark_eV": -5.3, "upper_mark_eV": -0.7}}, "states_at_the_fermi_level_per_eV_per_atom": 0.52, "mean_states_per_eV_per_atom_in_ranges_from_the_fermi_level": {"−1.5 to 0 eV": 0.88, "−0.3 to 0 eV": 0.58, "0 to 0.3 eV": 0.46, "0 to 1.5 eV": 0.26}, "shares_at_the_fermi_level_percent": {"Te 5p": 68, "Ir 5d": 18, "Cr 3d": 9, "Te 5s": 2, "the rest": 4}, "states_at_the_fermi_level_per_eV_per_atom_of_its_element": {"Cr 3d": 0.27, "Ir 5d": 0.56, "Te 5s": 0.013, "Te 5p": 0.53}}, "ground_state": {"method": "r²SCAN+rVV10", "program": "our DFT code", "energy_above_hull_meV_per_atom": 66, "magnetic_order": "antiferromagnetic"}, "notes_on_the_results": {"notes": ["Within 1.5 eV of the Fermi level the density of states, per eV and atom and averaged over about 0.1 eV, is highest (1.47) at the lower end of that range. Within 1.5 eV of the Fermi level it is lowest (0.070) at +1.20 eV."]}, "run_times": {"this_property": ["Our DFT code, r²SCAN+rVV10 single point with density of states (12 atoms, 162 k-points, 1,020-point k-mesh for the density of states, spin-polarised): 80 s on 16 vCPUs (AMD EPYC)."]}}